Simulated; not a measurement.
{"formula": "C10H12Br6N4O", "space_group": "Fdd2", "property": "refractive index and optical absorption", "method": {"name": "r²SCAN+rVV10 by independent particles, moved to HSE06's gap, without excitons, local fields, phonons or spin–orbit coupling", "program": "dft", "known_error": "In our tests on three crystals of molecules or rare-gas atoms the refractive index was 6 to 9% too high, partly because their relaxed cells are denser than the measured ones."}, "notes": ["Local fields, which are strong in a molecule or a molecular ion, would lower the index most along its bonds, and can halve the birefringence, though they hardly changed a carbonate's.", "The onsets rest on HSE06's gap, which is too narrow in such crystals, and leave out excitons, which lower a real edge and so take back much of that error, or reverse it. In our two tests, that gap lay 0.3 and 0.4 eV above the measured edge of absorption.", "Coordinates of k are in the reciprocal axes of the conventional cell.", "The remaining notes are on the crystal's structure and ground state.", "In a crystal of molecules, the gap in r²SCAN+rVV10 was typically 35 to 45% narrower than by G₀W₀ in our tests."], "caution": "Some of these results are doubtful; see the notes after them.", "structure": {"cell": {"a": 12.014, "b": 48.548, "c": 6.177}, "sites": [["C", "16b", 0.0573, 0.077, 0], ["C", "16b", 0.0581, 0.1054, 0.9804], ["C", "16b", 0.0903, 0.3247, 0.9197], ["C", "16b", 0.1099, 0.0612, 0.8431], ["C", "16b", 0.1122, 0.1164, 0.8007], ["H", "16b", 0.0171, 0.0672, 0.1375], ["H", "16b", 0.0525, 0.4912, 0.7487], ["H", "16b", 0.0188, 0.1185, 0.1002], ["H", "16b", 0.048, 0.2768, 0.1627], ["H", "16b", 0.0673, 0.023, 0.9801], ["H", "16b", 0.1062, 0.0212, 0.7211], ["O", "8a", 0, 0, 0.1471], ["N", "16b", 0.0897, 0.3516, 0.8974], ["N", "16b", 0.1203, 0.0317, 0.8643], ["Br", "16b", 0.0154, 0.3039, 0.7038], ["Br", "16b", 0.1223, 0.2249, 0.8002], ["Br", "16b", 0.122, 0.1552, 0.7699]], "relaxed_in": "r²SCAN+rVV10", "starting_structure": "a measured one from the Crystallography Open Database"}, "values": {"refractive_index_at_long_wavelengths": 1.81, "electronic_permittivity": 3.28, "refractive_index_at_589_nm": 1.86, "refractive_index_at_589_nm_by_polarisation": {"along a": 1.71, "along b": 2.01, "along c": 1.84}, "birefringence_at_long_wavelengths": 0.261, "birefringence_at_589_nm": 0.294, "abbe_number": 25, "onset_of_direct_absorption_at_1_per_μm_eV": 4.52, "onset_above_band_gap_eV": 0.01, "onset_of_direct_absorption_at_10_per_μm_eV": 4.65, "direct_absorption_at_589_nm_per_μm": 0, "efficiency_of_an_ideal_solar_cell_0.5_μm_thick_by_direct_absorption_percent": 0.0}, "ground_state": {"method": "r²SCAN+rVV10", "program": "dft", "energy_above_hull_meV_per_atom": 218, "magnetic_order": "none"}, "notes_on_the_results": {"notes": ["Every transition is moved up by 0.83 eV, which makes the least direct gap 4.52 eV, as in HSE06. That is also its band gap.", "The transition across r²SCAN+rVV10's least direct gap, at the zone-boundary point k = (0.5, 0.5, 0.5), is weak: its Kane energy 2|p|²/m is 0.24 eV, as a mean over polarisations (0.00 along a, 0.71 along b and 0.00 along c). The first transition at that point whose mean Kane energy is 1 eV or more lies 0.35 eV higher.", "Some polarisation reaches 1 per μm at 4.52 eV, and at 4.67 eV all of them do, a spread of 0.14 eV. By axis, it is first reached at 4.67 eV along a, 4.52 eV along b and 4.63 eV along c.", "Up to 12 eV, the mean ε₂, smoothed by 0.1 eV, has 6 peaks, of which the lowest in energy and the most prominent are 2.8 at 5.2 eV, 4.0 at 6.3 eV, 4.3 at 10.6 eV and 3.9 at 11.3 eV.", "Spin–orbit coupling, which is left out, narrows the band gap by 0.06 eV, and may move the onsets by as much."]}, "run_times": {"this_property": ["HSE06 single point with band energies (66 atoms, 9 k-points, bands at 5 k-points): 86 s on 32 vCPUs (Intel Xeon).", "r²SCAN+rVV10 single point with independent-particle optics (66 atoms, 25 k-points, 313 bands, k·p interpolation between the k-points): 1.9 min on 16 vCPUs (Intel Xeon).", "r²SCAN+rVV10 single point with independent-particle optics (66 atoms, 25 k-points, 1 k-point for the optics, 112 empty bands): 95 s on 16 vCPUs (Intel Xeon).", "Together these used 1.7 vCPU-hours."]}}